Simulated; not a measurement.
{"formula": "CdS", "space_group": "F-43m", "property": "infrared spectrum", "method": {"name": "r²SCAN, from the harmonic vibrations at Γ and the Born charges", "program": "dft", "known_error": "In our tests of r²SCAN on 200 measured infrared and Raman lines of 41 crystals, half of the frequencies were within 1.6% and nine in ten within 7%, soft ones worst, but no intensity was compared with a measurement."}, "notes": ["By symmetry, the optical modes are T2, seen in both Raman and infrared spectra.", "The lines are at their harmonic, transverse frequencies. Stability away from Γ wasn't calculated. Intensities are areas, averaged over directions and for a mole of the formula as it's written. A relative one has the largest as 100. Only the main shares of the kinetic energy are given.", "The remaining notes are on the crystal's structure and ground state.", "The gap in r²SCAN is typically 20 to 30% too narrow, by our tests."], "values": {"infrared_active_lines": 1, "strongest_line_cm-1": 228, "its_intensity_km_per_mol": 564, "total_intensity_km_per_mol": 564, "highest_polar_longitudinal_frequency_cm-1": 293, "lines": [{"frequency_cm-1": 228, "symmetry": "T2", "relative_intensity": 100, "raman_active": true, "kinetic_energy": "S 78%, Cd 22%"}]}, "measured": ["Measured: zone-centre LO phonon 305 cm⁻¹ (zincblende, approximate)."], "structure": {"cell": {"a": 5.878}, "sites": [["Cd", "4a", 0, 0, 0], ["S", "4c", 0.25, 0.25, 0.25]], "relaxed_in": "r²SCAN", "starting_structure": "a measured one from the Crystallography Open Database"}, "ground_state": {"method": "r²SCAN", "program": "dft", "energy_above_hull_meV_per_atom": 0, "magnetic_order": "none"}, "notes_on_the_results": {"notes": ["The Born charges, as means over directions and each element's atoms, are 2.19 for Cd and −2.19 for S. A flat surface's strongest phonon polariton, at which the permittivity is −1, lies at 284 cm⁻¹."]}, "run_times": {"this_property": ["r²SCAN DFPT Γ-point phonons, permittivity and Born charges with their ground state (2 atoms, 7×7×7 k-mesh, 8×8×8 k-mesh for the field's response in a reduced basis): 30 s on 4 vCPUs (AMD EPYC)."]}}